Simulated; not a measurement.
{"formula": "CrFeSi2", "space_group": "P2_1", "property": "Bader charges", "method": {"name": "r²SCAN, with Bader's analysis of the density", "program": "our DFT code", "known_error": "In our tests on over 100 crystals, our DFT code's and VASP's mean charges of an element differed by 0.01 e in the median, and by about 0.3 e at most, in perchlorates, where our DFT code's match a calculation with all the electrons."}, "notes": ["A Bader charge is not an oxidation state: in a salt it's usually smaller, and in an alloy it also counts how the atoms share the space.", "Our own script averages the atoms' charges, and gives any maximum of the density on a bond between two like atoms of a non-metal or metalloid to those atoms.", "Electrons between the atoms, as in an electride, count as an atom's unless the density has a maximum there.", "The remaining notes are on the crystal's structure and ground state.", "r²SCAN puts the magnetic metals Cr, Fe and Co too low in energy beside many of their compounds, so one that has been made can seem unstable, most of all where that element is among its competing phases.", "r²SCAN can give a metal moments that are too large, or that the real one lacks, and can choose the wrong order."], "caution": "The crystal's structure or ground state is in some doubt; see the notes after the results.", "structure": {"cell": {"a": 4.489, "b": 4.58, "c": 4.513, "beta": 90.64}, "sites": [["Cr", "2a", 0.1421, 0, 0.106], ["Fe", "2a", 0.3618, 0.7258, 0.6204], ["Si", "2a", 0.1612, 0.207, 0.5946], ["Si", "2a", 0.3386, 0.5131, 0.1053]], "relaxed_in": "r²SCAN", "starting_structure": "a calculated one from the Materials Project"}, "values": {"mean_charges_e": {"Cr": 0.5, "Fe": -0.27, "Si": -0.11}, "mean_basin_volumes_Å3": {"Cr": 9.9, "Fe": 11.4, "Si": 12.5}}, "ground_state": {"method": "r²SCAN", "program": "our DFT code", "energy_above_hull_meV_per_atom": 47, "magnetic_order": "antiferromagnetic", "kind_of_order_is_decided_in_this_method": false}, "notes_on_the_results": {"notes": ["The remaining notes are on the crystal's structure and ground state.", "The magnetic order is undecided, since the lowest states are too close to rank with confidence."]}, "run_times": {"this_property": ["Our DFT code, r²SCAN single point with Bader charges (16 atoms, 512 k-points, spin-polarised): 98 s on 16 vCPUs (AMD EPYC)."]}}